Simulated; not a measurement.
{"formula": "Bi3(O2)(PO4)3", "space_group": "C2", "property": "orbital make-up of the electronic states", "method": {"name": "r²SCAN, with Löwdin's projections of the states", "program": "our DFT code", "known_error": "In our tests on 61 crystals, our DFT code and VASP agreed within 0.05 eV on a centre and 1 point on a share nine times in ten, but another choice of orbitals often changes a share by 10 to 60% of itself, and typically moves a centre by 0.1 eV, or by 0.3 for an early metal's d and 0.7 for a metal's p."}, "notes": ["Our DFT code projects the states on free atoms' orbitals, made orthogonal by Löwdin's method, and our own script averages over energy, so counts and shares are approximate.", "A shell's centre is the mean energy of the middle 80% of its filled states, over all its element's atoms, and its marks are the means around their 10% and 90% points. Its count includes its share of the bonds, so a formally empty shell has one too.", "What a shell has below the lowest energy that is counted, as in the 2s bands of N, O and F, is left out, so its count can be short.", "Energies are from the valence-band top, and states are counted down to −12 eV, or −17 for Bi 6s. A shell may have gaps between its marks, so its centre is a mean and needn't be a level. Weight in a distant band can pull a mark far out, and the centre too.", "The shares of the highest filled and the lowest empty state are means over any states that are degenerate with them. Those within 0.3 eV can differ, since a flatter band nearby can outweigh that state.", "The rest of the states lies in shells that aren't named, such as most elements' outer s, or in no orbital, as between the atoms.", "These states are calculated without spin–orbit coupling, which would split Bi 6p.", "The remaining notes are on the crystal's structure and ground state.", "Where the moments lie on non-metals, the gap in r²SCAN can be far narrower than a hybrid functional's.", "r²SCAN can choose the wrong magnetic order, or give one to a crystal that really has none."], "caution": "The crystal's structure or ground state is in some doubt; see the notes after the results.", "structure": {"cell": {"a": 12.227, "b": 7.071, "c": 6.471, "beta": 90.53}, "sites": [["Bi", "2a", 0, 0, 0], ["Bi", "4c", 0.2444, 0.7321, 0.333], ["P", "2b", 0, 0.042, 0.5], ["P", "4c", 0.2217, 0.709, 0.8316], ["O", "4c", 0.0154, 0.4436, 0.0888], ["O", "4c", 0.0607, 0.9203, 0.3398], ["O", "4c", 0.0796, 0.1653, 0.6275], ["O", "4c", 0.1214, 0.7712, 0.9569], ["O", "4c", 0.1879, 0.1747, 0.0052], ["O", "4c", 0.1974, 0.529, 0.7042], ["O", "4c", 0.2453, 0.3597, 0.3286]], "relaxed_in": "r²SCAN", "starting_structure": "a calculated one from the Alexandria database"}, "values": {"filled_shells": {"Bi 6s": {"electrons_per_atom": 1.9, "centre_eV": -7.8, "lower_mark_eV": -10.3, "upper_mark_eV": -1.0}, "Bi 6p": {"electrons_per_atom": 1.2, "centre_eV": -4.36, "lower_mark_eV": -7.0, "upper_mark_eV": -1.5}, "P 3p": {"electrons_per_atom": 1.0, "centre_eV": -5.01, "lower_mark_eV": -6.4, "upper_mark_eV": -2.8}, "O 2p": {"electrons_per_atom": 4.8, "centre_eV": -3.0, "lower_mark_eV": -6.8, "upper_mark_eV": -0.6}}, "shares_within_0.3_eV_of_the_valence_band_top_percent": {"O 2p": 94, "Bi 6s": 4, "Bi 6p": 1, "the rest": 1}, "shares_within_0.3_eV_of_the_conduction_band_bottom_percent": {"O 2p": 97, "Bi 6p": 1, "the rest": 2}, "shares_of_the_highest_filled_state_percent": {"O 2p": 97, "Bi 6s": 2, "the rest": 1}, "shares_of_the_lowest_empty_state_percent": {"O 2p": 95, "Bi 6p": 3, "the rest": 2}, "other_spins_edge_below_the_valence_band_top_eV": 0.16, "other_spins_edge_above_the_conduction_band_bottom_eV": 1.79, "top_and_bottom_have_opposite_spins": true}, "ground_state": {"method": "r²SCAN", "program": "our DFT code", "energy_above_hull_meV_per_atom": 17, "magnetic_order": "ferromagnetic", "kind_of_order_is_decided_in_this_method": false}, "notes_on_the_results": {"notes": ["The remaining notes are on the crystal's structure and ground state.", "Learned potentials relaxed some other structures of this formula and put them higher, and DFT didn't calculate them, so one may still be lower.", "The magnetic order is undecided, since the lowest states are too close to rank with confidence."]}, "run_times": {"this_property": ["Our DFT code, r²SCAN single point with density of states (20 atoms, 4×4×4 k-mesh, 9×9×9 k-mesh for the density of states, spin-polarised): 97 s on 16 vCPUs (AMD EPYC)."]}}